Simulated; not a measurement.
{"formula": "CaCo2O4", "space_group": "Pnma", "property": "point defect", "of": {"defect": "O vacancy", "site": ["O", "4c", 0.0804, 0.25, 0.5719]}, "method": {"name": "HSE06 supercell at one k-point, with the atoms held where r²SCAN left them after a search in PBEsol, and corrected for its size", "program": "VASP 6.6.1, with our DFT code for the band gap and the permittivities, and pydefect 0.10.1 for the correction", "known_error": "Seven anion vacancies' levels were 0.5 eV from measured ones on average."}, "notes": ["The host's Co may turn high-spin beside a defect, which wasn't sought, so lower states may have been missed.", "HSE06 may make the gap of a non-magnetic compound of Co far too wide, as it does pyrite's by over 1 eV, so levels may lie nearer one edge or both than is given.", "The remaining notes are on the crystal's structure and ground state.", "A real form can lie above another if it is made at high pressure or temperature. DFT can also misrank two forms, as r²SCAN puts rutile above anatase, and hcp Co above bcc.", "The gap in r²SCAN is typically 20 to 30% too narrow, by our tests."], "caution": "Some of these results are doubtful; see the notes after them.", "structure": {"cell": {"a": 8.763, "b": 2.899, "c": 10.244}, "sites": [["Ca", "4c", 0.2385, 0.25, 0.1638], ["Co", "4c", 0.056, 0.25, 0.3883], ["Co", "4c", 0.0844, 0.25, 0.9024], ["O", "4c", 0.0804, 0.25, 0.5719], ["O", "4c", 0.3026, 0.25, 0.8453], ["O", "4c", 0.3862, 0.25, 0.5235], ["O", "4c", 0.4681, 0.25, 0.288]], "relaxed_in": "r²SCAN", "starting_structure": "a calculated one from the Materials Project"}, "values": {"host_band_gap_eV": 3.56, "stable_charges": null, "transition_levels": [{"charges": "+1/-1", "above_valence_band_eV": null, "below_conduction_band_eV": null}]}, "ground_state": {"method": "r²SCAN", "program": "our DFT code", "energy_above_hull_meV_per_atom": 34, "magnetic_order": "none"}, "notes_on_the_results": {"notes": ["Charges from +2 to −2 were calculated, in a supercell of 112 atoms whose images lie 10.5 Å apart. There, at one mean-value k-point, away from Γ, VASP relaxed twelve defect structures with PBEsol, and then, with r²SCAN, the best at each charge that the defect held. A relaxation stops, often at its first step in the second functional, once it is predicted to gain under 4 meV more in the first or 8 meV in the second, and that gain is counted. One that runs out of steps may have up to 50 meV left. The size correction (after Kumagai and Oba) uses a static permittivity of 11.4 to 11.6 by axis. Of three sites it is on the one that is lowest at a charge of +2, by 0.10 and 0.75 eV in PBEsol. Its other charges were started only there, and on another site its levels may differ. Of the four sites that O has, only three were calculated.", "VASP then ran HSE06 on three of the defect's structures and on the perfect cell, with the atoms held. Those are the states that were stable in r²SCAN or might become so, and the hybrid hasn't tested any other charge. The valence-band top is the perfect cell's highest level, moved by r²SCAN's step from its k-point to the true top, and the gap of 3.6 eV is HSE06's by our DFT code.", "At a charge of 0 it was run only without spin, between two states that have spin. So a lower state there may have been missed, and the level that skips it isn't settled.", "As the Fermi level rises through the gap, the defect's charge seems to go from +1 to −1. (+1/−1) isn't settled, and came out 1.59 eV above the valence-band top and 1.96 eV below the conduction-band bottom. It takes more than one electron at once (negative U), and there the charge 0 lies 0.19 eV higher.", "Counting from the valence-band top, the study from r²SCAN's energies, in the same gap, has (+1/0) at 1.77 eV; (0/−1) at 2.29 eV.", "At a charge of +1, with one unpaired electron and 70% of the atoms' spin on one Co, its 3 nearest Co (at first 1.89 to 1.92 Å away) move by under 0.05 Å on average. At a charge of −1, with one unpaired electron and 87% of the atoms' spin on three Co, its 3 nearest Co (at first 1.89 to 1.92 Å away) move about 0.05 Å inwards.", "At a charge of +1, HSE06 leaves a force of 0.9 eV/Å, net of any in the perfect cell, on an atom, so that state might gain up to some tenths of an eV by relaxing.", "The remaining notes are on the crystal's structure and ground state.", "The crystal lies 34 meV per atom above another structure of this formula, one from the Materials Project in space group Pmmn."]}, "run_times": {"this_property": ["Our DFT code, r²SCAN single point (28 atoms, 40 k-points): 13 s on 4 vCPUs (AMD EPYC).", "Our DFT code, HSE06 single point with band energies (28 atoms, 81 k-points, bands at 4 k-points): 5.1 min on 16 vCPUs (AMD EPYC).", "Our DFT code, r²SCAN single point with band energies (28 atoms, 108 k-points, bands at 4 k-points): 30 s on 4 vCPUs (AMD EPYC).", "Our DFT code, r²SCAN DFPT Γ-point phonons, permittivity and Born charges with their ground state (28 atoms, 108 k-points, further k-points of its own for the field's response): 1.9 min on 16 vCPUs (AMD EPYC).", "pydefect, finite-size charge corrections, 16 runs: 2 to 3 s each on 4 vCPUs, summing to 40 s.", "Its runs, timed or not, include those on the perfect crystal, and the semilocal search for the defect's structures."]}}